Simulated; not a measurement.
{"series": "Crystals of M2(C2H7N2)2(Me)4 (C2H7N2 is CN(C)[NH-]; Me is [CH3-])", "what_changes": "the metal M, or the crystal's form", "about": "These values are gathered from the members' own records, and the series may have further members that aren't given here. A pair of members is compared in the methods that have both. The methods disagree on it if two put it in opposite orders, each by more than any stated margin, and it's otherwise too close to tell if one is within that margin. Signs are counted likewise. A percentage is null where the mean size is within the margin. Agreement between methods doesn't show that they're right.", "quantities": [{"quantity": "the static energy of sublimation, in kJ/mol", "methods_and_checks": ["Plane-wave PAW DFT in VASP 6.6.1, at 520 eV, without spin–orbit coupling. rev-vdW-DF2 relaxed the crystal, with its cell and in its starting symmetry unless a mode at Γ proved clearly unstable, and the free molecule. r²SCAN-D4, r²SCAN+rVV10 and, in all but the dearest crystals, PBE0-D4 are single points on those structures. The compound is taken to stay this crystal and to evaporate whole: melting, other crystal forms, the loss of a ligand and decomposition weren't calculated, so a value doesn't show that it can be sublimed. In a check against measurements, rev-vdW-DF2 met our marks for enthalpies and temperatures, but missed our mark for changes between like compounds. They're mostly halides, carbonyls, cyclopentadienyls and β-diketonates, with no amide or alkoxide. Some vibrations, single points and gases' shapes were redone after its first scores. On 69 measured crystals the enthalpy's mean error was 13% in rev-vdW-DF2, 13% in r²SCAN-D4, 19% in r²SCAN+rVV10 and 11% in PBE0-D4, with biases of +8%, +3%, +17% and +3%. Part of that is the measurements', as two of one compound differ by 13% on average, in the 39 that have several. In rev-vdW-DF2 the change between 92 like pairs was off by 14 kJ/mol (81% of its mean size), with the right sign in 40 of the 53 changes of 10 kJ/mol or more. On 29, the kelvins at which a measured pressure is reached were off by 8%, 12%, 8% and 12%, in that order of methods, and the pressures by a mean 1.0, 1.6, 1.0 and 1.7 powers of ten. For the 16 metal-organics, hypothetical packings included, log10 of the calculated pressure over the measured one averaged +1.2, +1.9, +0.1 and +2.4, and 9 M(acac)3's entropies of sublimation were 12 to 20% too high, which r²SCAN+rVV10's high enthalpies offset. Hypothetical packings were off by 24% in 25 enthalpies and 15% in 6 temperatures, in rev-vdW-DF2. The worst temperature, ZrBr4's, was off by -44%."], "members": [{"member": "Al2(C2H7N2)2(Me)4 in P-1, hypothetical, packed as its analogue in COD 2204129", "note": "Free Al2(C2H7N2)2(Me)4 has 1 mode under 15 cm⁻¹ in size. Unless it's only a group's turning, such a mode swings too far in the harmonic model, and each may overstate the pressure two to four times.", "rev-vdW-DF2": 105.3, "r²SCAN-D4": 97.9, "r²SCAN+rVV10": 109.6, "PBE0-D4": 90.9}, {"member": "Ga2(C2H7N2)2(Me)4 in P-1, COD 2204129", "rev-vdW-DF2": 99.9, "r²SCAN-D4": 98.4, "r²SCAN+rVV10": 106.8, "PBE0-D4": 95.2}, {"member": "In2(C2H7N2)2(Me)4 in P-1, hypothetical, packed as its analogue in COD 2204129", "note": "In is larger than Ga, and has few and small ligands here, so the real compound may well form bridges, and be far less volatile.", "rev-vdW-DF2": 102.5, "r²SCAN-D4": 97.9, "r²SCAN+rVV10": 110.3, "PBE0-D4": 93.8}], "agreement": {"margin": 2.0, "all methods": {"on_each_member's_sign": {"agree": 3, "disagree": 0}, "on_each_pair's_order": {"agree": 0, "disagree": 2, "too_close_to_tell": 1}}, "r²SCAN-D4 against rev-vdW-DF2": {"on_each_member's_sign": {"agree": 3, "disagree": 0}, "on_each_pair's_order": {"agree": 0, "disagree": 0, "too_close_to_tell": 3}, "mean_difference": -4.5, "mean_absolute_difference_as_percent_of_the_mean_size": 4.4, "mean_absolute_difference_in_changes_between_members_as_percent_of_their_mean_size": 109.3}, "r²SCAN+rVV10 against rev-vdW-DF2": {"on_each_member's_sign": {"agree": 3, "disagree": 0}, "on_each_pair's_order": {"agree": 2, "disagree": 0, "too_close_to_tell": 1}, "mean_difference": 6.33, "mean_absolute_difference_as_percent_of_the_mean_size": 6.2, "mean_absolute_difference_in_changes_between_members_as_percent_of_their_mean_size": 64.8}, "PBE0-D4 against rev-vdW-DF2": {"on_each_member's_sign": {"agree": 3, "disagree": 0}, "on_each_pair's_order": {"agree": 0, "disagree": 2, "too_close_to_tell": 1}, "mean_difference": -9.27, "mean_absolute_difference_as_percent_of_the_mean_size": 9.0, "mean_absolute_difference_in_changes_between_members_as_percent_of_their_mean_size": 179.6}}}, {"quantity": "the temperature at which the crystal's vapour pressure is 133 Pa, in K", "methods_and_checks": ["Plane-wave PAW DFT in VASP 6.6.1, at 520 eV, without spin–orbit coupling. rev-vdW-DF2 relaxed the crystal, with its cell and in its starting symmetry unless a mode at Γ proved clearly unstable, and the free molecule. r²SCAN-D4, r²SCAN+rVV10 and, in all but the dearest crystals, PBE0-D4 are single points on those structures. The compound is taken to stay this crystal and to evaporate whole: melting, other crystal forms, the loss of a ligand and decomposition weren't calculated, so a value doesn't show that it can be sublimed. Every method shares rev-vdW-DF2's harmonic vibrations. The crystal has no thermal expansion or disorder, which overstates the entropy of sublimation and the pressure. The gas is ideal, with one conformer and any mirror image. Above its melting point the real pressure is the liquid's, which is lower. In a check against measurements, rev-vdW-DF2 met our marks for enthalpies and temperatures, but missed our mark for changes between like compounds. They're mostly halides, carbonyls, cyclopentadienyls and β-diketonates, with no amide or alkoxide. Some vibrations, single points and gases' shapes were redone after its first scores. On 69 measured crystals the enthalpy's mean error was 13% in rev-vdW-DF2, 13% in r²SCAN-D4, 19% in r²SCAN+rVV10 and 11% in PBE0-D4, with biases of +8%, +3%, +17% and +3%. Part of that is the measurements', as two of one compound differ by 13% on average, in the 39 that have several. In rev-vdW-DF2 the change between 92 like pairs was off by 14 kJ/mol (81% of its mean size), with the right sign in 40 of the 53 changes of 10 kJ/mol or more. On 29, the kelvins at which a measured pressure is reached were off by 8%, 12%, 8% and 12%, in that order of methods, and the pressures by a mean 1.0, 1.6, 1.0 and 1.7 powers of ten. For the 16 metal-organics, hypothetical packings included, log10 of the calculated pressure over the measured one averaged +1.2, +1.9, +0.1 and +2.4, and 9 M(acac)3's entropies of sublimation were 12 to 20% too high, which r²SCAN+rVV10's high enthalpies offset. Hypothetical packings were off by 24% in 25 enthalpies and 15% in 6 temperatures, in rev-vdW-DF2. The worst temperature, ZrBr4's, was off by -44%."], "members": [{"member": "Al2(C2H7N2)2(Me)4 in P-1, hypothetical, packed as its analogue in COD 2204129", "note": "Free Al2(C2H7N2)2(Me)4 has 1 mode under 15 cm⁻¹ in size. Unless it's only a group's turning, such a mode swings too far in the harmonic model, and each may overstate the pressure two to four times.", "rev-vdW-DF2": 345.0, "r²SCAN-D4": 319.0, "r²SCAN+rVV10": 360.0, "PBE0-D4": 295.0}, {"member": "Ga2(C2H7N2)2(Me)4 in P-1, COD 2204129", "rev-vdW-DF2": 338.0, "r²SCAN-D4": 332.0, "r²SCAN+rVV10": 362.0, "PBE0-D4": 321.0}, {"member": "In2(C2H7N2)2(Me)4 in P-1, hypothetical, packed as its analogue in COD 2204129", "note": "In is larger than Ga, and has few and small ligands here, so the real compound may well form bridges, and be far less volatile.", "rev-vdW-DF2": 333.0, "r²SCAN-D4": 317.0, "r²SCAN+rVV10": 360.0, "PBE0-D4": 303.0}], "agreement": {"margin": 5.0, "all methods": {"on_each_member's_sign": {"agree": 3, "disagree": 0}, "on_each_pair's_order": {"agree": 0, "disagree": 2, "too_close_to_tell": 1}}, "r²SCAN-D4 against rev-vdW-DF2": {"on_each_member's_sign": {"agree": 3, "disagree": 0}, "on_each_pair's_order": {"agree": 0, "disagree": 1, "too_close_to_tell": 2}, "mean_difference": -16.0, "mean_absolute_difference_as_percent_of_the_mean_size": 4.7, "mean_absolute_difference_in_changes_between_members_as_percent_of_their_mean_size": 166.7}, "r²SCAN+rVV10 against rev-vdW-DF2": {"on_each_member's_sign": {"agree": 3, "disagree": 0}, "on_each_pair's_order": {"agree": 0, "disagree": 0, "too_close_to_tell": 3}, "mean_difference": 22.0, "mean_absolute_difference_as_percent_of_the_mean_size": 6.5, "mean_absolute_difference_in_changes_between_members_as_percent_of_their_mean_size": 100.0}, "PBE0-D4 against rev-vdW-DF2": {"on_each_member's_sign": {"agree": 3, "disagree": 0}, "on_each_pair's_order": {"agree": 0, "disagree": 2, "too_close_to_tell": 1}, "mean_difference": -32.3, "mean_absolute_difference_as_percent_of_the_mean_size": 9.5, "mean_absolute_difference_in_changes_between_members_as_percent_of_their_mean_size": 275.0}}}]}